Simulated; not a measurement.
{"formula": "In2W3O12", "space_group": "Pbcn", "property": "electronic permittivity and Born charges", "method": {"name": "HSE06 perturbation theory, with the ions held, on the structure from r²SCAN", "program": "dft", "known_error": "In our tests of HSE06 on 19 crystals without moments, the electronic permittivity was typically 2% from the measured one, and at worst 35% too low."}, "notes": ["The indices and the reflectance, at normal incidence, hold well below the gap and above the vibrations, and the polarisability is by Clausius and Mossotti's relation. A single permittivity is a mean over directions, and the single index and the reflectance follow from the mean electronic permittivity. The principal indices are listed lowest first, and the birefringence is their spread.", "Tensors have x along a and y in the plane of a and b, and a Born tensor is that of the atom at its site's listed position, with a row for each direction of the field. An element's sites are numbered in the structure's order.", "The structure's stability wasn't tested in HSE06.", "The values leave out spin–orbit coupling.", "The remaining notes are on the crystal's structure and ground state.", "In a wide-gap oxide of Ti, V, Nb, Ta, Mo or W, the gap in r²SCAN is typically 0 to 15% below the measured edge of absorption, by our tests."], "structure": {"cell": {"a": 13.412, "b": 9.7, "c": 9.796}, "sites": [["In", "8d", 0.1191, 0.2508, 0.0362], ["W", "4c", 0, 0.5243, 0.25], ["W", "8d", 0.1453, 0.1012, 0.3791], ["O", "8d", 0.0282, 0.175, 0.4184], ["O", "8d", 0.0574, 0.3718, 0.876], ["O", "8d", 0.0924, 0.4181, 0.1742], ["O", "8d", 0.1402, 0.0798, 0.9039], ["O", "8d", 0.1736, 0.1334, 0.2049], ["O", "8d", 0.2372, 0.1749, 0.4866]], "relaxed_in": "r²SCAN", "starting_structure": "a calculated one from the Materials Project"}, "values": {"electronic_permittivity": 2.72, "refractive_index": 1.65, "principal_refractive_indices": [1.635, 1.653, 1.657], "birefringence": 0.022, "reflectance_below_the_gap": 0.06, "electronic_polarisability_Å3_per_formula_unit": 27.7, "electronic_permittivity_tensor": [[2.67, 0, 0], [0, 2.75, 0], [0, 0, 2.73]], "born_charges_e": [{"site": "In", "mean": 4.33, "tensor": [[4.2, -0.05, -0.46], [0.1, 4.42, 0.15], [-0.19, -0.49, 4.37]]}, {"site": "W1", "mean": 3.92, "tensor": [[3.41, 0, 0.23], [0, 4.21, 0], [-0.01, 0, 4.13]]}, {"site": "W2", "mean": 4.0, "tensor": [[4.1, 0.14, 0.63], [-0.02, 3.96, -0.22], [0.04, -0.41, 3.93]]}, {"site": "O1", "mean": -1.64, "tensor": [[-2.86, 0.93, 0.49], [0.99, -1.21, -0.17], [0.37, -0.17, -0.85]]}, {"site": "O2", "mean": -1.76, "tensor": [[-1.22, 0.64, -0.76], [0.76, -1.76, 1.29], [-0.9, 1.29, -2.3]]}, {"site": "O3", "mean": -1.63, "tensor": [[-1.52, 0.85, 0.63], [1.01, -1.95, -0.83], [0.77, -0.85, -1.44]]}, {"site": "O4", "mean": -1.75, "tensor": [[-0.78, 0.27, 0.15], [0.17, -3.46, -0.82], [0.08, -0.84, -1.0]]}, {"site": "O5", "mean": -1.68, "tensor": [[-0.82, 0.12, -0.04], [-0.01, -0.94, 0.67], [0.18, 0.76, -3.27]]}, {"site": "O6", "mean": -1.82, "tensor": [[-2.81, -1.05, -1.35], [-0.86, -1.16, -0.51], [-1.13, -0.6, -1.5]]}]}, "ground_state": {"method": "r²SCAN", "program": "dft", "energy_above_hull_meV_per_atom": 9, "magnetic_order": "none"}, "run_times": {"this_property": ["HSE06 single point (68 atoms, 4 k-points): 74 s on 16 vCPUs (AMD EPYC).", "HSE06 DFPT permittivity and Born charges with their ground state (68 atoms, 4 k-points, further k-points of its own for the field's response): 5.2 min on 32 vCPUs (AMD EPYC).", "Together these used 3.1 vCPU-hours."]}}